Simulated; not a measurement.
{"formula": "Hf2AgIn3", "space_group": "P4/mmm", "property": "orbital make-up of the electronic states", "method": {"name": "r²SCAN, with Löwdin's projections of the states", "program": "our DFT code", "known_error": "In our tests on 61 crystals, our DFT code and VASP agreed within 0.05 eV on a centre and 1 point on a share nine times in ten, but another choice of orbitals often changes a share by 10 to 60% of itself, and typically moves a centre by 0.1 eV, or by 0.3 for an early metal's d and 0.7 for a metal's p."}, "notes": ["Our DFT code projects the states on free atoms' orbitals, made orthogonal by Löwdin's method, and our own script averages over energy, so counts and shares are approximate.", "A shell's centre is the mean energy of the middle 80% of its filled states, over all its element's atoms, and its marks are the means around their 10% and 90% points. Its count includes its share of the bonds, so a formally empty shell has one too.", "Energies are from the Fermi level, and states are counted down to −12 eV, or −17 for Hf 5d, In 5s and In 5p. A shell may have gaps between its marks, so its centre is a mean and needn't be a level. Weight in a distant band can pull a mark far out, and the centre too.", "Densities of states are of both spins, and are converged to about 5%, except beside narrow peaks and in dips. Those at the Fermi level are averaged over about 0.1 eV, so beside a steep edge they take in its tail.", "The rest of the states lies in shells that aren't named, such as most elements' outer s, or in no orbital, as between the atoms. Most metals' empty p shells aren't projected on, so their neighbours' counts and shares take in part of that weight.", "These states are calculated without spin–orbit coupling, which would split Hf 5d and In 5p."], "structure": {"cell": {"a": 3.123, "c": 12.814}, "sites": [["Hf", "2g", 0, 0, 0.3283], ["Ag", "1a", 0, 0, 0], ["In", "1d", 0.5, 0.5, 0.5], ["In", "2h", 0.5, 0.5, 0.1587]], "relaxed_in": "r²SCAN", "starting_structure": "a calculated one from the Alexandria database"}, "values": {"filled_shells": {"Hf 5d": {"electrons_per_atom": 3.1, "centre_eV": -1.88, "lower_mark_eV": -5.3, "upper_mark_eV": -0.4}, "Ag 4d": {"electrons_per_atom": 9.8, "centre_eV": -5.5, "lower_mark_eV": -6.5, "upper_mark_eV": -4.5}, "In 5s": {"electrons_per_atom": 1.1, "centre_eV": -6.43, "lower_mark_eV": -9.0, "upper_mark_eV": -2.6}, "In 5p": {"electrons_per_atom": 2.3, "centre_eV": -3.42, "lower_mark_eV": -7.4, "upper_mark_eV": -0.9}}, "states_at_the_fermi_level_per_eV_per_atom": 0.47, "mean_states_per_eV_per_atom_in_ranges_from_the_fermi_level": {"−1.5 to 0 eV": 0.55, "−0.3 to 0 eV": 0.46, "0 to 0.3 eV": 0.4, "0 to 1.5 eV": 0.5}, "shares_at_the_fermi_level_percent": {"Hf 5d": 60, "In 5p": 27, "In 5s": 4, "Ag 4d": 2, "the rest": 8}, "states_at_the_fermi_level_per_eV_per_atom_of_its_element": {"Hf 5d": 0.85, "Ag 4d": 0.048, "In 5s": 0.039, "In 5p": 0.25}}, "ground_state": {"method": "r²SCAN", "program": "our DFT code", "energy_above_hull_meV_per_atom": 38, "magnetic_order": "none"}, "notes_on_the_results": {"notes": ["Within 1.5 eV of the Fermi level the density of states, per eV and atom and averaged over about 0.1 eV, is highest (1.08) at +1.40 eV. Within 1.5 eV of the Fermi level it is lowest (0.31) at +0.40 eV."]}, "run_times": {"this_property": ["Our DFT code, r²SCAN single point with density of states (6 atoms, 363 k-points, 2,205-point k-mesh for the density of states): 32 s on 4 vCPUs (AMD EPYC)."]}}